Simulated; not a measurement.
{"formula": "Sr2Ru2GeSi", "space_group": "P4mm", "property": "optical response and colour of a metal", "method": {"name": "r²SCAN", "program": "dft", "known_error": "In our tests on 21 metals, its reflectance near 633 nm missed the measured one by 4 percentage points in the median, but by 19 to 28 in copper, TiN and AuAl₂, and in an earlier test by 38 in VN."}, "notes": ["The spectrum is that of independent particles, without local fields or spin–orbit coupling. The free electrons' damping isn't calculated, but taken as 0.1 eV. The transitions between bands are smeared by 0.1 eV, and their lifetimes, which would smooth peaks and dips, are left out.", "A reflectance is a flat surface's at normal incidence, and the colour is that of its mirror reflection in daylight. They and ε are means over polarisations. The film is free-standing and has that mean ε, and the sunlight is AM1.5G. The sphere is far smaller than the wavelength, and a value for a range is a mean over photon energy.", "Local fields would change ε most for light polarised perpendicular to its layers."], "caution": "Some of these results are doubtful; see the notes after them.", "structure": {"cell": {"a": 4.326, "c": 7.489}, "sites": [["Sr", "1a", 0, 0, 0], ["Sr", "1b", 0.5, 0.5, 0.3849], ["Ru", "2c", 0.5, 0, 0.6946], ["Ge", "1a", 0, 0, 0.5323], ["Si", "1b", 0.5, 0.5, 0.8329]], "relaxed_in": "r²SCAN", "starting_structure": "a calculated one from the Open Quantum Materials Database"}, "values": {"unscreened_plasma_energy_of_free_electrons_eV": null, "polarisation_of_plasmon_and_onset": "none, as they are those of the mean ε", "lowest_plasmon_eV": null, "interband_onset_eV": null, "reflectance_percent": {"450 nm": 35, "550 nm": 36, "633 nm": 38, "650 nm": 37}, "permittivity_at_633_nm": {"ε1": 3.1, "ε2": 11}, "interband_ε2": {"0.5 eV": 2.5, "0.75 eV": 28, "1 eV": 41, "1.25 eV": 30, "1.5 eV": 17, "2 eV": 11, "3 eV": 9.1, "5 eV": 6.4}, "colour_CIELAB": {"L*": 68, "a*": 1, "b*": 2, "C*": 2}, "sunlight_absorbed_by_an_opaque_piece_percent": 52, "daylight_through_a_10_nm_film_percent": 40, "width_of_hyperbolic_range_eV": 0.0, "absorption_of_a_small_sphere_in_water_um2_per_um3": {"400 to 700 nm": 19, "700 to 1350 nm": 7.7}, "mean_interband_ε2_from_800_to_2500_nm": 27}, "ground_state": {"method": "r²SCAN", "program": "dft", "energy_above_hull_meV_per_atom": 25, "magnetic_order": "none"}, "notes_on_the_results": {"notes": ["In this method it is a semimetal, whose few free carriers depend on how the Fermi level is smeared. Their plasma energy comes out about 1.5 eV (1.6 across c and 1.1 along c), which is too rough to count as a value, and the plasmon gets none either.", "Up to 8 eV, the mean ε₂ of the transitions between bands has local peaks of 41 at 1.0 eV and 7.1 at 5.2 eV. It is already over 1 at 0.3 eV, the lowest energy that is looked at, so no onset is given.", "At 633 nm, by axis, ε is 3.6 + 14i across c and 2.1 + 5.5i along c. Depending on the polarisation, it reflects 44% across c and 26% along c, a contrast of 17 points by the unrounded values.", "Between 0.5 and 5 eV, a small sphere of it in water absorbs with its most prominent peak at 1.77 eV, where its cross-section for each volume is 18 μm² per μm³ and ε is −1.4 + 5.6i for the polarisation that absorbs most. By 5 eV that cross-section has risen further, to 58. The sphere's plasmon needs ε₁ near −3.5 and a small ε₂.", "From 5.26 eV to 6.84 eV, ε₁ is negative for one polarisation and positive for another, and that is the widest of several such stretches. But to count as hyperbolic it has to be larger in size than ε₂ in both, and no such range is 0.05 eV wide. Within that stretch it comes nearest at 6.36 eV, where ε is 1.5 + 4.1i across c and −2.1 + 4.3i along c."]}, "run_times": {"this_property": ["r²SCAN single point with independent-particle optics (6 atoms, 392 k-points, 196-point k-mesh for the optics, 97 bands, k·p interpolation between the k-points): 60 s on 4 vCPUs (AMD EPYC)."]}}